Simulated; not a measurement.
{"formula": "AgRuF5", "space_group": "C2/c", "property": "altermagnetism and spin splitting", "method": {"name": "r²SCAN", "program": "dft", "known_error": "Its classing of a given order agreed with a second analysis for all 137 antiferromagnets in our tests, and r²SCAN overstated the largest splitting by 40% in the one metal that we set against photoemission (Yang et al., arXiv:2405.12575)."}, "notes": ["These values belong to the calculated collinear order, which may well not be the real one, and another order would have others.", "A mean splitting is over a k-mesh with points where symmetry allows no splitting, which in our tests made it typically 5% too low, and can hide most of a small one.", "The remaining notes are on the crystal's structure and ground state.", "r²SCAN can choose the wrong magnetic order, or give one to a crystal that really has none."], "caution": "Some of these results are doubtful; see the notes after them.", "structure": {"cell": {"a": 9.015, "b": 6.755, "c": 7.583, "beta": 111.43}, "sites": [["Ag", "4e", 0, 0.4711, 0.25], ["Ru", "4a", 0, 0, 0], ["F", "4e", 0, 0.0874, 0.25], ["F", "8f", 0.0519, 0.2776, 0.9847], ["F", "8f", 0.2158, 0.0645, 0.6117]], "relaxed_in": "r²SCAN", "starting_structure": "a calculated one from the Alexandria database"}, "values": {"is_altermagnet": true, "largest_spin_moment_within_a_sphere_μB": 1.13, "wave_type": "d", "mean_splitting_in_the_top_1_eV_of_filled_states_eV": 0.026, "mean_splitting_in_the_bottom_1_eV_of_empty_states_eV": 0.008, "largest_splitting_in_those_filled_states_eV": 0.14, "is_clearly_below_other_sorts_of_order": false, "best_other_order_less_best_altermagnet_meV_per_magnetic_atom": 0.1}, "ground_state": {"method": "r²SCAN", "program": "dft", "energy_above_hull_meV_per_atom": 15, "magnetic_order": "antiferromagnetic"}, "notes_on_the_results": {"notes": ["In the calculated order, spins are opposed in all of the Ru–Ru pairs at 3.79 Å. The real crystal's pattern can be another.", "It is an altermagnet, of d-wave type. No translation or inversion takes one spin's atoms to the other's, but a twofold rotation does. So the two spins' bands are split, with a sign that changes across two surfaces through Γ. Of the orders that were searched, the best that isn't an altermagnet lies within 1 meV per Ru of it, which is too close to rank. That compares the best order of each sort on the structure and k-points of the search's rougher runs, and so leaves out what each gains by relaxing. An order that alternates from cell to cell is no altermagnet. For each of the 5 distinct ways to double the cell, the one that is most like this order was also run, with no atom moved from this order's own relaxed structure. The lowest of those, which alternates across the (110) planes, lies within 1 meV per Ru of it, which is too close to rank. The energy that is given for the best other order counts the lowest of the doubled cells too.", "The splittings leave out spin–orbit coupling, and are between each band and the same band of the other spin at its k-point. The largest splitting found in the top 1 eV of the filled states is 0.14 eV, between −0.88 and −0.74 eV from the valence top, at a point near k = (0.83, 0.21, −0.71). Bands are paired in order of energy, which understates a splitting where they cross. Here k is in the reciprocal axes of the conventional cell.", "The remaining notes are on the crystal's structure and ground state.", "The crystal lies 15 meV per atom above another structure of this formula, one built by analogy with a form of AgGeF₅, in space group C2/c too but with its atoms arranged differently.", "Without a U, the gap in r²SCAN of a compound with moments on an open d shell can be several times too narrow.", "The ground state leaves out spin–orbit coupling, which is strong on Ru, and can change or remove the moments, and with them the order and any gap."]}, "run_times": {"this_property": ["r²SCAN single point, 6 runs (spin-polarised): from 16 s (14 atoms, 128 k-points) to 66 s (28 atoms, 64 k-points) on 16 vCPUs (AMD EPYC), summing to 3.4 min."]}}